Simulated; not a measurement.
{"property": "formation energy and charge levels of a defect in a 2D semiconductor or insulator", "host": "monolayer antimonene (buckled honeycomb)", "formula": "Sb", "defect": "an adatom of Cl", "symbol": "Cl_ad", "series": ["Adatoms on monolayer antimonene, with what is put in changing", "Monolayers with Cl as an adatom, with the host changing"], "method": "Plane-wave PAW DFT in our DFT code, on a free-standing monolayer that repeats only in its plane, with no symmetry and no vibrations. r²SCAN+rVV10 made 87 rough relaxations in a cell of 24 sites at one k-point, from different sites, remade bonds, random moves and net spins, and from the lowest neutral shapes among 120 relaxations in the learned potential PET-MAD and in another. r²SCAN+rVV10 relaxed the lowest few at each charge in the main cell of 72 sites at Γ, and HSE06, which has no dispersion here, relaxed the lowest few of those, and each charge's shape at the next. r²SCAN+rVV10 also tried HSE06's lowest. rev-vdW-DF2 relaxed only r²SCAN+rVV10's lowest, or failing that HSE06's. Each of these three functionals has its own lattice, which is held. Forces were brought under 0.025 eV/Å. The charges from −2 to +2 were tried. The screened hybrid is a single point on HSE06's structure. It is r²SCAN with a share of exact exchange that follows the sheet's calculated screening, from 7% at short range to 100% at long range. Spin–orbit coupling is only in the values that name it, which are single points with any moment along the normal. Each listed charge's lowest state in the main cell was tested by our DFT code's search for lower electronic states. A charged cell is corrected to a lone defect by our own form of the dielectric-slab correction (after Komsa and others, Phys. Rev. X 4, 031044), with r²SCAN+rVV10's static polarisabilities and the far atoms' potentials.", "lab_check_and_known_error": "This kind missed its lab check for levels, sites and ionisation energies, and passed it for the type of doping. The levels were measured by tunnelling in Mo and W dichalcogenides on substrates, while these sheets are free, and are themselves uncertain by 0.1 to 0.35 eV. With spin–orbit shifts added, HSE06's one-electron levels missed 21 measured depths by 0.30 eV on average (14% of the gap, against a mark of 10%), mostly by being shallower, and ordered 87% of clearly different pairs rightly. Its charge transition levels missed 12 by 0.29 eV (15%), the screened hybrid's by 0.27 (14%), and both ordered only 55% rightly. HSE06 had the measured type of doping in 24 of 26 cases, and the site, shape or spin in 10 of 14, some of them measured on thicker crystals, and two hosts' ionisation energies missed by 3% on average. Before doubtful measurements were set aside those were 25 of 29, 10 of 15 and, for three hosts, 6%. No formation energy was checked against a measurement. In r²SCAN+rVV10, and mostly in Mo and W dichalcogenides, a cell about twice as large moved formation energies and levels by 0.02 eV on average (under 1% of the mean energy or gap), though a shallow carrier's can move by 0.2. In that functional VASP repeated 49 formation energies to 0.02 eV on average (0.7% of their mean size), and 99 levels to under 0.01 eV (0.3% of the gap). In 59 cases from across this kind, a search with three times the starts found an HSE06 state that was over 0.1 eV lower (4% of a typical gap) at 10 of 195 charges, by up to 0.85 eV, though at none in a Mo or W dichalcogenide.", "definitions": "A defect counts as named while its guests stay near their sites and no other atom leaves its own by most of a bond. Other defects of the same atoms, such as swaps, weren't searched in full. Charge transition levels are thermodynamic, between the lowest shapes and spins found at each charge, and include the weakly screened energy of charging a sheet in vacuum. Of the band gaps, only the screened hybrid's and G₀W₀'s have that energy too, so a level just beyond another method's edge (a negative depth) can be inside a free sheet's gap. The screened hybrid's depths can be a few tenths of an eV too large, as its gap is mostly wider than G₀W₀'s and lacks spin–orbit coupling. A substrate or a dielectric would narrow the gap, and make donors and acceptors shallower. A carrier spreads over the cell if its mean weight on the outer half of the atoms is over 60% of that on all. A charge that is only such a carrier isn't counted, and a method that doesn't hold a charge has no value for its levels. A defect that is positive at mid-gap acts as a donor, and one that is negative as an acceptor, while a neutral one may still be a deep trap. There two charges are given where a level lies within 0.1 eV, and a neutral defect's spread carrier counts as given up. The screening length is 2π times the in-plane polarisability. One-electron levels are Kohn–Sham eigenvalues above that method's valence band, aligned by the far atoms with no charge correction. They're among the ten bands on either side of the last filled one, less those that spread over the cell. Without spin or spin–orbit coupling each holds two electrons. HSE06's solid reservoirs have r²SCAN+rVV10's cells, which are scaled to its own minimum unless they hold layers, chains or molecules. In a limit that is rich in one of the host's elements, the monolayer sets the other's, and no further compound is considered. A method in which the monolayer is unstable against its elements has no such limits. Heights count from the bent sheet, and nearest atoms are in Å from the defect's middle, with z along the normal. Moments are Hirshfeld's. A small v is a vacancy.", "notes": ["At the charge +2, r²SCAN+rVV10 didn't hold a further hole at the defect.", "At the charge -2, r²SCAN+rVV10 didn't hold a further electron at the defect."], "host_values": {"lattice_constants_Å": {"HSE06": [4.08], "r²SCAN+rVV10": [4.071], "rev-vdW-DF2": [4.098]}, "bonds_in_HSE06_Å": {"Sb–Sb": [2.85]}, "band_gap_eV": {"HSE06": 1.8, "screened hybrid": 2.53, "r²SCAN+rVV10": 1.5, "rev-vdW-DF2": 1.22, "r²SCAN+rVV10 with spin–orbit coupling": 1.23, "G₀W₀ from r²SCAN, on HSE06's structure": 2.48}, "valence_band_from_the_vacuum_eV": {"HSE06": -5.24, "screened hybrid": -5.63, "r²SCAN+rVV10": -5.07, "rev-vdW-DF2": -4.96, "r²SCAN+rVV10 with spin–orbit coupling": -4.8}, "static_screening_length_in_r²SCAN+rVV10_Å": 31.1}, "formation_energy_when_neutral_eV": {"from Cl₂ gas": {"HSE06": -0.46, "r²SCAN+rVV10": -0.71, "rev-vdW-DF2": -0.77}}, "energy_released_as_the_free_neutral_atom_joins_the_sheet_eV": {"HSE06": 1.76, "r²SCAN+rVV10": 2.02, "rev-vdW-DF2": 2.18}, "charge_with_the_Fermi_level_at_mid_gap": {"HSE06": "-1", "screened hybrid": "-1", "r²SCAN+rVV10": "-1", "rev-vdW-DF2": "-1"}, "charges_stable_within_the_gap": {"HSE06": [1, 0, -1], "screened hybrid": [1, 0, -1]}, "charge_transition_levels": [{"transition": "(+1/0)", "from_the_vacuum_eV": {"HSE06": -4.87, "screened hybrid": -4.97, "r²SCAN+rVV10": -4.96, "rev-vdW-DF2": -5.07, "r²SCAN+rVV10 with spin–orbit coupling": -5.01}, "above_the_valence_band_eV": {"HSE06": 0.37, "screened hybrid": 0.66, "r²SCAN+rVV10": 0.11, "rev-vdW-DF2": -0.11, "r²SCAN+rVV10 with spin–orbit coupling": -0.21}, "below_the_conduction_band_eV": {"HSE06": 1.43, "screened hybrid": 1.87, "r²SCAN+rVV10": 1.39, "rev-vdW-DF2": 1.33, "r²SCAN+rVV10 with spin–orbit coupling": 1.44}}, {"transition": "(0/-1)", "from_the_vacuum_eV": {"HSE06": -4.49, "screened hybrid": -4.5, "r²SCAN+rVV10": -4.5, "rev-vdW-DF2": -4.49, "r²SCAN+rVV10 with spin–orbit coupling": -4.43}, "above_the_valence_band_eV": {"HSE06": 0.75, "screened hybrid": 1.12, "r²SCAN+rVV10": 0.57, "rev-vdW-DF2": 0.47, "r²SCAN+rVV10 with spin–orbit coupling": 0.37}, "below_the_conduction_band_eV": {"HSE06": 1.05, "screened hybrid": 1.4, "r²SCAN+rVV10": 0.93, "rev-vdW-DF2": 0.75, "r²SCAN+rVV10 with spin–orbit coupling": 0.86}}], "agreement_of_the_methods": "HSE06, r²SCAN+rVV10 and rev-vdW-DF2 agree on the sign of the formation energy from the elements, and span 0.31 eV, or 40% of the largest. HSE06, screened hybrid, r²SCAN+rVV10 and rev-vdW-DF2 agree on its charge at mid-gap. From the vacuum, the 4 functionals' (+1/0) levels span 0.20 eV, or 11% of HSE06's gap. From the vacuum, the 4 functionals' (0/-1) levels span 0.01 eV, or 1% of HSE06's gap.", "states": [{"charge": 1, "method": "HSE06", "net_spin_μB": 0, "structure": "One Cl lies 1.57 Å beyond the sheet's outer plane of atoms, in line with a site of Sb along the normal, with 1 Sb at 2.35 Å. The sheet bends by 0.5 Å across the cell.", "Bader_charges_e": ["Cl -0.54"], "one_electron_levels_in_the_gap_eV": {"HSE06": ["1.13: empty, 93% on Sb, 7% on Cl", "1.66: empty, 96% on Sb"], "r²SCAN+rVV10 with spin–orbit coupling": ["0.53 (×2): empty", "1.06 (×2): empty"]}, "charge_correction_eV": 0.61, "nearest_atoms": ["Cl 0.00 0.00 1.95", "Sb -0.01 0.00 -0.41", "Sb 2.33 -1.35 -1.28", "Sb -0.01 2.69 -1.28", "Sb -2.34 -1.35 -1.27", "Sb 4.06 0.02 0.52", "Sb 2.04 3.51 0.52", "Sb 2.01 -3.53 0.52", "Sb -2.02 -3.53 0.53", "Sb -4.07 0.02 0.53", "Sb -2.06 3.51 0.53"]}, {"charge": 0, "method": "HSE06", "net_spin_μB": 1, "structure": "One Cl lies 2.06 Å beyond the sheet's outer plane of atoms, leaning from its nearest atom, with 1 Sb at 2.49 Å. The sheet bends by 0.3 Å across the cell.", "largest_moments_μB": ["Sb 0.47", "Sb 0.18", "Cl 0.14"], "Bader_charges_e": ["Cl -0.61"], "one_electron_levels_in_the_gap_eV": {"HSE06": ["0.85: down, empty, 87% on Sb, 13% on Cl"], "r²SCAN+rVV10 with spin–orbit coupling": ["0.23: empty"]}, "nearest_atoms": ["Cl 0.00 0.00 3.13", "Sb -1.30 -0.77 1.16", "Sb 0.71 2.83 1.12", "Sb 2.82 -0.83 1.12", "Sb -1.33 1.59 -0.43", "Sb 0.73 -1.97 -0.43"]}, {"charge": -1, "method": "HSE06", "net_spin_μB": 0, "structure": "One Cl lies 1.96 Å beyond the sheet's outer plane of atoms, in a hollow, with 3 Sb at 3.01 Å. The sheet bends by 0.5 Å across the cell.", "Bader_charges_e": ["Cl -0.73"], "one_electron_levels_in_the_gap_eV": {"HSE06": [], "r²SCAN+rVV10 with spin–orbit coupling": []}, "charge_correction_eV": 0.67, "nearest_atoms": ["Cl 0.00 0.00 3.16", "Sb -2.09 -1.21 1.36", "Sb 2.09 -1.21 1.36", "Sb 0.00 2.42 1.36", "Sb -1.98 1.14 -0.25", "Sb 0.00 -2.28 -0.25", "Sb 1.97 1.14 -0.26"]}], "lowest_neutral_shapes_of_the_search": [{"method": "r²SCAN+rVV10, roughly, in the small cell", "above_the_lowest_eV": 0.0, "net_spin_μB": 1, "structure": "One Cl lies 1.99 Å beyond the sheet's outer plane of atoms, leaning from its nearest atom, with 1 Sb at 2.51 Å."}, {"method": "r²SCAN+rVV10, roughly, in the small cell", "above_the_lowest_eV": 0.46, "net_spin_μB": 1, "structure": "One Sb lies 1.62 Å inwards from a site of Sb, with 1 Cl at 2.43 Å and 3 Sb at 2.89 and 2.94 (×2) Å. One Cl lies 2.44 Å beyond the sheet's outer plane of atoms, in line with a site of Sb on the sheet's far side along the normal, with 1 Sb at 2.43 Å. The sheet bends by 0.2 Å across the cell."}], "run_times": ["r²SCAN+rVV10 single point in our DFT code (24 atoms): 11 s on 4 vCPUs (AMD EPYC).", "r²SCAN+rVV10 rough relaxations of the search, up to eight in turn, in our DFT code, 16 runs (25 atoms): 127 to 4,568 s each on 4 vCPUs (AMD EPYC, Intel Xeon).", "relaxations with a learned potential, and not DFT (25 atoms): 8 s on one shared H100.", "relaxations with the learned potential PET-MAD, and not DFT (25 atoms): 70 s on 16 vCPUs (AMD EPYC).", "r²SCAN+rVV10 single point in our DFT code, 5 runs (72 to 73 atoms): 31 to 88 s each on 16 vCPUs (AMD EPYC, Intel Xeon).", "r²SCAN+rVV10 relaxation in our DFT code, 8 runs (73 atoms): 102 to 849 s each on 16 vCPUs (AMD EPYC, AMD EPYC 9755, Intel Xeon).", "HSE06 single point in our DFT code (72 atoms): 15 s on one H200.", "HSE06 relaxation in our DFT code, 7 runs (73 atoms): 16 to 39 s each on one H100.", "HSE06 search for a lower electronic state in our DFT code, 3 runs (73 atoms): 27 to 32 s each on one H100.", "r²SCAN+rVV10 search for a lower electronic state in our DFT code, 3 runs (73 atoms): 209 to 347 s each on 16 vCPUs (Intel Xeon).", "screened hybrid single point in our DFT code (72 atoms): 30 s on one H200.", "screened hybrid single point with a search for a lower electronic state in our DFT code, 3 runs (73 atoms): 44 to 99 s each on one H100.", "rev-vdW-DF2 single point in our DFT code (72 atoms): 29 s on 16 vCPUs (AMD EPYC).", "rev-vdW-DF2 relaxation with a search for a lower electronic state in our DFT code, 3 runs (73 atoms): 57 to 398 s each on 16 vCPUs (AMD EPYC, Intel Xeon).", "r²SCAN+rVV10 spin–orbit single point in our DFT code (72 atoms): 15 s on one H200.", "r²SCAN+rVV10 spin–orbit single point with a search for a lower electronic state in our DFT code, 3 runs (73 atoms): 11 to 33 s each on one H100."]}